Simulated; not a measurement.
{"fragment": "C2H5", "formula": "C2H5", "face": "Ru(10-15)", "about": "Part of a network of reactions for the thermal atomic layer deposition of Ru on itself. The slab was cut from the crystal at rev-vdW-DF2's lattice (a = 2.711, c = 4.276 Å), and is 7.2 Å thick, with its lowest 50% of atoms held. It has narrow (0001) terraces, between steps of both close-packed sorts. In rev-vdW-DF2's tests of this slab with Cl, CO and an adatom, a finer k-mesh than the energies' moved an energy of adsorption by up to 0.01 eV (0.6%), a wider cell (where the site was the same) by 0.01 eV (0.6%), and more held layers by 0.13 eV (7.0%), where the percentages are of those energies' mean size.", "method": "Plane-wave PAW DFT. rev-vdW-DF2 made the structures and vibrations, from starts that learned potentials proposed, and r²SCAN+rVV10, optB88-vdW and RPBE are single points on those structures. optB88-vdW is close kin to rev-vdW-DF2, so their agreement shows little, and RPBE has no dispersion, so it binds large fragments too weakly. A star marks what is adsorbed. Each fragment is alone in its cell on a clean face, where a film that grows is crowded and rough. Energies are electronic, with no zero-point energy unless they say so. The slab is Ru80, with its lowest 40 atoms held, in a cell of 1.35 nm² by 25 Å, with a dipole correction. Its k-mesh is 2×2 shifted for structures and 3×3 for energies, which are extrapolated from a Gaussian smearing of 0.2 eV. Each energy had a search for lower electronic states. rev-vdW-DF2's also tested for a magnet, and the other methods have spin only where it found one. Free molecules and solids were relaxed in rev-vdW-DF2 too, in cells and meshes of their own, and each method has one cutoff for them and the slab. Atoms count as bonded within 1.22 times the sum of their covalent radii plus 0.1 Å, and hollows of different stacking aren't told apart. Wavenumbers are with the slab held still, so by the reduced mass the stretch of a bond to one of its atoms is too low, by up to about half where that atom is much the lighter.", "search": "The learned potential PET-MAD relaxed 40 starts, which were made by docking it at random sites. It then tried 16 changes to the lowest. Another learned potential relaxed 96 more starts. DFT relaxed 5 of the proposed structures.", "known_errors": ["Against 9 binding energies of H, O and small molecules on Ru, Rh and Ir, derived from measurements, the mean absolute error was 0.33 eV (29% of the mean size) in rev-vdW-DF2, 0.49 (43%) in r²SCAN+rVV10, 0.33 (29%) in optB88-vdW and 0.29 (25%) in RPBE. In rev-vdW-DF2, all of them were too strong. RPBE's error is mostly that of NH₃ and two alkanes, which it binds too weakly or not at all. In rev-vdW-DF2, 7 differences between them of over 0.2 eV (0.61 on average) were 25% off, and 100% had the right sign. So rev-vdW-DF2 missed our pass mark (0.2 eV and 25%, with differences under 50% off and 85% right in sign). Trends between faces are barely tested. No measured case had a halogen, a precursor or a large ligand, or was on Mo or a compound.", "A random 75 early fragments were searched again, about three times as hard and from another seed. In rev-vdW-DF2 that found a state over 0.1 eV lower (3% of a mean formation energy) in 6 of them, by at most 0.8 eV. The larger ones among them had had about 50 to 65 starts on PET-MAD, where later ones have 112."], "first_starts_that_became_something_else_on_PET-MAD": {"CH2CH* + 2 H*": 1}, "formation_energy_eV": {"reaction": "2 CH4(g) → C2H5* + 1.5 H2(g)", "rev-vdW-DF2": 0.47, "r²SCAN+rVV10": 0.41, "optB88-vdW": 0.53, "RPBE": 1.29, "range": "0.88 eV, 130% of their mean size (0.12 eV without RPBE)", "signs": "agree"}, "in_rev-vdW-DF2": {"bonded": "C to 2 Ru; C to 1 Ru; H to 1 Ru", "bonds_to_the_slab_Å": {"C1–Ru(s)": [2.16, 2.33], "C4–Ru(s)": [2.38], "H7–Ru(s)": [1.89]}, "own_bonds_Å": {"C1–H2": 1.14, "C1–H3": 1.09, "C1–C4": 1.5, "C4–H5": 1.1, "C4–H6": 1.1, "C4–H7": 1.19}, "bader_charge_e": -0.19, "bader_charges_e": {"C1": -0.26, "H2": -0.01, "H3": 0.05, "C4": -0.04, "H5": 0.05, "H6": 0.05, "H7": -0.03}, "work_function_eV": {"clean": 4.87, "with_it": 4.43}, "d_band_centre_of_the_bonded_atoms_when_clean_eV": -1.32, "largest_move_of_a_slab_atom_Å": 0.1, "wavenumbers_cm-1": "77 114 153 271 283 411 610 873 911 1018 1082 1111 1279 1348 1396 1550 2048 2550 2969 3028 3045", "poses_and_their_eV_above_it_on_the_structures_mesh": [["C to 2 Ru; C to 1 Ru; H to 1 Ru", 0.0], ["C to 2 Ru; H to 1 Ru", 0.09], ["C to 2 Ru; C to 1 Ru; H to 1 Ru", 0.1], ["C to 2 Ru; H to 1 Ru", 0.15]], "structure_Å": "C1 0.00 0.00 1.60; H2 0.44 -1.01 1.87; H3 -1.08 -0.04 1.77; C4 0.72 1.12 2.30; H5 1.68 0.82 2.75; H6 0.09 1.66 3.01; H7 1.07 2.01 1.59; Ru(s) 0.78 -1.36 -0.12; Ru(s) 0.50 1.30 -0.06"}, "run_times": ["a search for a fragment's poses with the learned potential PET-MAD (87 atoms): 166 s on 16 vCPUs (AMD EPYC).", "relaxations with a learned potential, and not DFT (87 atoms): 12 s on one shared H100.", "rev-vdW-DF2 relaxation of a slab, 6 runs (80 to 87 atoms): 45 to 497 s each on 16 vCPUs (AMD EPYC, Intel Xeon).", "rev-vdW-DF2 single point on a slab, with a search for lower electronic states, 3 runs (80 to 87 atoms): 31 to 808 s each on 16 vCPUs (AMD EPYC, Intel Xeon).", "r²SCAN+rVV10 single point on a slab, with a search for lower electronic states, 2 runs (80 to 87 atoms): 170 to 262 s each on 16 vCPUs (AMD EPYC).", "optB88-vdW single point on a slab, with a search for lower electronic states, 2 runs (80 to 87 atoms): 45 to 134 s each on 16 vCPUs (AMD EPYC).", "RPBE single point on a slab, with a search for lower electronic states, 2 runs (80 to 87 atoms): 39 to 113 s each on 16 vCPUs (AMD EPYC, Intel Xeon).", "rev-vdW-DF2 force constants of an adsorbate by finite differences in the DFT code, 2 runs (87 atoms): 454 to 496 s each on 16 vCPUs (AMD EPYC)."]}